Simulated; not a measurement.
{"series": "TaH3Cp2* → TaH2Cp2* + H* (Cp is cyclopentadienyl, C5H5), on the clean faces of conductors", "what_changes": "the face", "about": "These values are gathered from the members' own records, and the series may have further members that aren't given here. A pair of members is compared in the methods that have both. The methods disagree on it if two put it in opposite orders, each by more than any stated margin, and it's otherwise too close to tell if one is within that margin. Signs are counted likewise. A percentage is null where the mean size is within the margin. Agreement between methods doesn't show that they're right.", "quantities": [{"quantity": "the reaction's energy, in eV", "methods_and_checks": ["Plane-wave PAW DFT. rev-vdW-DF2 made the structures and vibrations, from starts that learned potentials proposed, and r²SCAN+rVV10, optB88-vdW and RPBE are single points on those structures. optB88-vdW is close kin to rev-vdW-DF2, so their agreement shows little, and RPBE has no dispersion, so it binds large fragments too weakly. A star marks what is adsorbed. Each fragment is alone in its cell on a clean face, where a film that grows is crowded and rough. Energies are electronic, with no zero-point energy unless they say so. Against 9 binding energies of H, O and small molecules on Ru, Rh and Ir, derived from measurements, the mean absolute error was 0.33 eV (29% of the mean size) in rev-vdW-DF2, 0.49 (43%) in r²SCAN+rVV10, 0.33 (29%) in optB88-vdW and 0.29 (25%) in RPBE. In rev-vdW-DF2, all of them were too strong. RPBE's error is mostly that of NH₃ and two alkanes, which it binds too weakly or not at all. In rev-vdW-DF2, 7 differences between them of over 0.2 eV (0.61 on average) were 25% off, and 100% had the right sign. So rev-vdW-DF2 missed our pass mark (0.2 eV and 25%, with differences under 50% off and 85% right in sign). Trends between faces are barely tested. No measured case had a halogen, a precursor or a large ligand, or was on Mo or a compound. In all 26 whole reactions that were checked against tabulated enthalpies (of metal halides, carbonyls and RuO₄), all four methods put the way from the gaseous precursor to the film too far uphill, by a mean 1.6 to 1.9 eV a molecule (47% to 57% of the mean size). Their spread doesn't show this error, and how it's shared among the steps is unknown."], "members": [{"member": "TaSi₂(10-12)", "note": "TaH3Cp2* is taken as it lands from the gas, with no full bond from its Ta to the slab. A form with one may be much lower, and may be the one in which it lands on another face.", "rev-vdW-DF2": -0.94, "r²SCAN+rVV10": -1.06, "optB88-vdW": -0.88, "RPBE": -0.78}, {"member": "ε-TaN(10-11)", "note": "TaH3Cp2* has a ring that lies on the slab, and holds its Ta by only one carbon, so it's well on the way to splitting. TaH2Cp2* has a ring that lies on the slab, and holds its Ta by only one carbon, so it's well on the way to splitting.", "rev-vdW-DF2": -1.28, "r²SCAN+rVV10": -1.4, "optB88-vdW": -1.2, "RPBE": -0.86}], "agreement": {"margin": 0.05, "all methods but RPBE": {"on_each_member's_sign": {"agree": 2, "disagree": 0}, "on_each_pair's_order": {"agree": 1, "disagree": 0}}, "all methods": {"on_each_member's_sign": {"agree": 2, "disagree": 0}, "on_each_pair's_order": {"agree": 1, "disagree": 0}}, "r²SCAN+rVV10 against rev-vdW-DF2": {"on_each_member's_sign": {"agree": 2, "disagree": 0}, "on_each_pair's_order": {"agree": 1, "disagree": 0}, "mean_difference": -0.12, "mean_absolute_difference_as_percent_of_the_mean_size": 10.8, "mean_absolute_difference_in_changes_between_members_as_percent_of_their_mean_size": 0.0}, "optB88-vdW against rev-vdW-DF2": {"on_each_member's_sign": {"agree": 2, "disagree": 0}, "on_each_pair's_order": {"agree": 1, "disagree": 0}, "mean_difference": 0.07, "mean_absolute_difference_as_percent_of_the_mean_size": 6.3, "mean_absolute_difference_in_changes_between_members_as_percent_of_their_mean_size": 5.9}, "RPBE against rev-vdW-DF2": {"on_each_member's_sign": {"agree": 2, "disagree": 0}, "on_each_pair's_order": {"agree": 1, "disagree": 0}, "mean_difference": 0.29, "mean_absolute_difference_as_percent_of_the_mean_size": 26.1, "mean_absolute_difference_in_changes_between_members_as_percent_of_their_mean_size": 76.5}}}, {"quantity": "the barrier, as the rise from the reactants to the highest of them, the top and the products, in eV", "methods_and_checks": ["Plane-wave PAW DFT. rev-vdW-DF2 made the structures and vibrations, from starts that learned potentials proposed, and r²SCAN+rVV10, optB88-vdW and RPBE are single points on those structures. optB88-vdW is close kin to rev-vdW-DF2, so their agreement shows little, and RPBE has no dispersion, so it binds large fragments too weakly. A star marks what is adsorbed. Each fragment is alone in its cell on a clean face, where a film that grows is crowded and rough. Energies are electronic, with no zero-point energy unless they say so. Against 15 barriers of small molecules on Ru, Rh, Ir and NiAl, derived from measurements (three are those of functionals that match molecular beams, one of them RPBE), the mean absolute error was 0.41 eV (46% of the mean size) in rev-vdW-DF2, 0.50 (55%) in r²SCAN+rVV10, 0.35 (39%) in optB88-vdW and 0.16 (18%) in RPBE. On average rev-vdW-DF2 put the 7 from the gas 0.56 eV (77%) too low, the 5 splittings on the surface 0.29 eV (31%) too low and the 3 recombinations 0.28 eV (22%) too high. In rev-vdW-DF2, 29 differences between them of over 0.2 eV (0.87 on average) were 58% off, and 86% had the right sign. So rev-vdW-DF2 missed our pass mark (0.2 eV and 25%, with differences under 50% off and 85% right in sign). RPBE met it. Trends between faces are barely tested. No measured case had a halogen, a precursor or a large ligand, or was on Mo or a silicide. In all 26 whole reactions that were checked against tabulated enthalpies (of metal halides, carbonyls and RuO₄), all four methods put the way from the gaseous precursor to the film too far uphill, by a mean 1.6 to 1.9 eV a molecule (47% to 57% of the mean size). Their spread doesn't show this error, and how it's shared among the steps is unknown."], "members": [{"member": "TaSi₂(10-12)", "note": "TaH3Cp2* is taken as it lands from the gas, with no full bond from its Ta to the slab. A form with one may be much lower, and may be the one in which it lands on another face. On PET-MAD the molecule broke as it landed in 32 of 112 tries, so it probably also has a faster way to split than this one.", "rev-vdW-DF2": 0.19, "r²SCAN+rVV10": 0.24, "optB88-vdW": 0.25, "RPBE": 0.34}, {"member": "ε-TaN(10-11)", "note": "On the lowest proposed path DFT couldn't converge this step's saddle, so the barrier is only an estimate, which may be too high or too low. TaH3Cp2* has a ring that lies on the slab, and holds its Ta by only one carbon, so it's well on the way to splitting. TaH2Cp2* has a ring that lies on the slab, and holds its Ta by only one carbon, so it's well on the way to splitting. On PET-MAD the molecule broke as it landed in 28 of 112 tries, so it probably also has a faster way to split than this one.", "rev-vdW-DF2": 0.35, "r²SCAN+rVV10": 0.32, "optB88-vdW": 0.4, "RPBE": 0.48}], "agreement": {"margin": 0.05, "all methods but RPBE": {"on_each_member's_sign": {"agree": 2, "disagree": 0}, "on_each_pair's_order": {"agree": 1, "disagree": 0}}, "all methods": {"on_each_member's_sign": {"agree": 2, "disagree": 0}, "on_each_pair's_order": {"agree": 1, "disagree": 0}}, "r²SCAN+rVV10 against rev-vdW-DF2": {"on_each_member's_sign": {"agree": 2, "disagree": 0}, "on_each_pair's_order": {"agree": 1, "disagree": 0}, "mean_difference": 0.01, "mean_absolute_difference_as_percent_of_the_mean_size": 14.8, "mean_absolute_difference_in_changes_between_members_as_percent_of_their_mean_size": 50.0}, "optB88-vdW against rev-vdW-DF2": {"on_each_member's_sign": {"agree": 2, "disagree": 0}, "on_each_pair's_order": {"agree": 1, "disagree": 0}, "mean_difference": 0.055, "mean_absolute_difference_as_percent_of_the_mean_size": 20.4, "mean_absolute_difference_in_changes_between_members_as_percent_of_their_mean_size": 6.2}, "RPBE against rev-vdW-DF2": {"on_each_member's_sign": {"agree": 2, "disagree": 0}, "on_each_pair's_order": {"agree": 1, "disagree": 0}, "mean_difference": 0.14, "mean_absolute_difference_as_percent_of_the_mean_size": 51.9, "mean_absolute_difference_in_changes_between_members_as_percent_of_their_mean_size": 12.5}}}]}